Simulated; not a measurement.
{"formula": "BiN2F5", "space_group": "Immm", "property": "large polarons", "method": {"name": "r²SCAN+rVV10, by Fröhlich's model and Feynman's solution of it, from the band masses, the Born charges and the vibrations at Γ, with the response to a field in r²SCAN", "program": "dft", "known_error": "In our tests on six simple semiconductors and halides, the electrons' coupling lay within 20% of the value that follows from measurements in five (listed by Devreese, arXiv:cond-mat/0004497) and was half of it in CuCl (whose measured phonon we took from memory), and holes, edges of d or f bands and compounds of Pb, Bi or Po weren't tested."}, "notes": ["Spin–orbit coupling is left out. Where an edge is made of the levels of Bi, other than s levels, it can change that carrier's mass severalfold, and the other values change with the mass.", "Masses are in electron masses, at the polar phonons' energy from each band edge, and α is the Fröhlich coupling. The model leaves out short-range forces, which can trap a carrier whatever its α.", "Here k is in the reciprocal vectors of the cell that is given."], "caution": "The crystal's structure or ground state is in some doubt; see the notes after the results.", "values": {"electron_frohlich_coupling": 5.86, "electron_polaron_binding_meV": null, "electron_polaron_mass_m_e": null, "hole_frohlich_coupling": null, "hole_polaron_binding_meV": null, "hole_polaron_mass_m_e": null, "mean_longitudinal_polar_phonon_meV": 32}, "structure": {"cell": {"a": 4.274, "b": 7.269, "c": 8.795}, "sites": [["Bi", "2a", 0, 0, 0], ["N", "4h", 0, 0.0752, 0.5], ["F", "2b", 0, 0.5, 0.5], ["F", "8l", 0, 0.1897, 0.1587]], "relaxed_in": "r²SCAN+rVV10", "starting_structure": "a calculated one from the Alexandria database"}, "ground_state": {"method": "r²SCAN+rVV10", "program": "dft", "energy_above_hull_meV_per_atom": 62, "magnetic_order": "none"}, "notes_on_the_results": {"notes": ["ε∞ is 2.15 and ε₀ is 4.58, and 1/ε∞ − 1/ε₀, as a mean over directions, is 0.224. The longitudinal polar modes that screen most lie between 18 and 76 meV. One mean stands for them only roughly.", "Electrons, at Γ: the conductivity mass is 1.5, and α uses ⟨√m⟩² = 1.6. Summed over the polar modes, α is 5.86, and with a mean phonon of 32 meV the length √(ħ/2mω) is 8.7 Å. The polaron is bound by 206 meV, and its mass is 18. With the band's anisotropy, the coupling is taken to add to the polaron's mass as α = 6.74 would in a round band. The polaron's binding and mass count as no value, since so strongly coupled a carrier may well trap itself and hop, which a large polaron's model doesn't describe.", "Holes, at a point near k = (0.23, 0.5, 0.44): the conductivity mass is 7.2, and α uses ⟨√m⟩² = 13. Summed over the polar modes, α is 18.48, and with a mean phonon of 32 meV the length √(ħ/2mω) is 3.0 Å. The polaron is bound by 1270 meV, and its mass is 69000. With the band's anisotropy, the coupling is taken to add to the polaron's mass as α = 26.75 would in a round band. By direction and band, the masses run from about 3.1 to 61 or more, so one mass stands for them only roughly. The polaron's binding and mass are unsure, since so strongly coupled a carrier may well trap itself and hop, which a large polaron's model doesn't describe. None of these numbers for the holes counts as a value, since in r²SCAN+rVV10 another valley at a point near k = (0.25, 0.5, 0.5), or a flat stretch of the band, lies within 0.05 eV of their edge, and the model leaves that out.", "The remaining notes are on the crystal's structure and ground state.", "The crystal's relaxation began in space group P-1 with 8 atoms in the primitive cell, and ended within 0.03 Å of the higher symmetry of space group Immm.", "Spin–orbit coupling narrows the gap in r²SCAN+rVV10 little, if at all. In our tests on such compounds of Pb, Bi or Po, that gap was typically 20 to 30% narrower than HSE06's, which may itself be too wide."]}, "run_times": {"this_property": ["r²SCAN+rVV10 finite-difference Γ-point phonons with their ground state (8 atoms, 72 k-points): 25 s on 16 vCPUs (Intel Xeon).", "r²SCAN DFPT permittivity and Born charges with their ground state (8 atoms, 72 k-points, further k-points of its own for the field's response): 9 s on 16 vCPUs (AMD EPYC).", "r²SCAN+rVV10 single point with band energies, 5 runs (8 atoms, 72 k-points): from 6 s (bands at 1 k-point) to 19 s (bands at 105 k-points) on 4 vCPUs (Intel Xeon), summing to 56 s.", "r²SCAN+rVV10 single point with band energies (8 atoms, 72 k-points, bands at 393 k-points): 6 s on 16 vCPUs (Intel Xeon).", "Together these used 14 vCPU-minutes."]}}